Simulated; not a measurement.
{"material": "amorphous Al₁O₁.₂₉N₀.₁₄ on InP", "family": "amorphous insulators on silicon, germanium and other cubic channels", "design": {"channel": "InP", "host": "Al", "guest": null, "share": 0.1, "nitrogen": 0.1}, "what": "one periodic stack of amorphous Al₁O₁.₂₉N₀.₁₄ and InP(001), with two interfaces", "formula": "Al72In48N12O102P40", "method": "A stack is periodic, with two abrupt interfaces on InP(001), and has no native oxide, interlayer, hydrogen or fixed charge. Both of the channel's faces end in In. The insulator has just enough extra anions to take the electrons of the faces' cut bonds. The insulator was melted and quenched between the faces by the learned potential PET-MAD, with every mass set to 25 u, under restraints that keep the channel whole, its back bonds free of anions, the anions apart and the film unpolarised. Then r²SCAN relaxed it for up to about eight steps at one k-point, with the channel's inner planes held, and lined up the two sides by the potentials at their atoms. The insulator's edges are medians over 6 cells of the glass alone, which PET-MAD quenched and r²SCAN relaxed. They are from PBE0 with 1/ε∞ of exact exchange, in one snapshot of PET-MAD's zero-point and 300 K vibrations. The channel's edges are HSE06's at r²SCAN's lattice, with the valence edge raised as spin–orbit coupling raises r²SCAN's. The code is our DFT code, but for the channel's lattice and spin–orbit shift and the glass's ε∞, which are VASP's.", "check_against_measurements": {"summary": "This method failed its check, against internal photoemission from one group on 12 channels and photoemission from seven groups on silicon. Between channels, a change in the insulator's conduction edge over the channel's valence edge was 0.68 eV off (root mean square), where 0.5 was allowed and predicting no change gives 0.70. A change of insulator was 0.69 eV off for electrons, against 0.64, and 0.87 for holes, against 0.92. Without silica, both were about twice as far off as predicting no change. Against internal photoemission, the conduction edges of insulators other than silica lay 0.5 eV too low on silicon, on average, and 0.5 eV too high on germanium. Barriers for holes were 0.7 eV too high on average, and Al₂O₃'s and HfO₂'s on silicon 0.9 to 2.3 eV too high. Nine of the alloy channels weren't compared, SiGe among them. The channel's gap, which the barrier for electrons subtracts, is unchecked, as are the density, the permittivity and the bonds.", "properties": {}}, "caveats": ["The potential feels no long-range field, and it sets where the ions near the interface end up, and so the interface's dipole. Melting eight pairs again in r²SCAN moved their mean barriers by up to 0.7 eV, and the standard errors leave that out.", "A stack has a gap if r²SCAN gives it over 0.3 eV at its one k-point. The others are averaged in, and the mean is unsound if they are the majority.", "By our own rule, a cell is partly crystallised if its cations' strongest Bragg peak is over half a perfect crystal's. Glassy ones have 0.15 to 0.4 of it, and some lie between.", "The hybrid's gaps of these glasses can miss those of real films by about 2 eV either way. Silica's is 9.9 eV against a measured 8.9 (Afanas'ev and Stesmans, 2000)."], "against_photoemission": "This very pair wasn't compared. In the check's Al₂O₃ on InP, the insulator's conduction edge over the channel's valence edge is within 0.1 eV of one group's measured value, and the barrier for holes is 1.08 eV above what follows from that group's gap of the insulator. Nitrogen moves the valence edge, and this design may miss by another amount.", "this_stack": {"electron_barrier_ev": 2.526, "hole_barrier_ev": 2.622, "r2scan_gap_at_one_k_point_ev": 1.578}, "mean_of_all_stacks": {"electron_barrier_ev": 2.608, "hole_barrier_ev": 2.542, "percent_with_a_gap": 90.0}, "partly_crystallised": false, "strongest_bragg_peak_of_the_cations": 0.143, "mean_atom_of_the_channel_faces": {"bonds_to_insulator_anions": 2.25, "bonds_to_insulator_cations": 0.25, "bonds_along_the_face": 0.0, "share_with_under_four_bonds": 0.125}, "largest_force_left_ev_angstrom": 0.114, "quench_ps": 13.8, "structure_from_learned_potential": {"lattice_angstrom": [[11.81, 0.0, 0.0], [0.0, 11.81, 0.0], [0.0, 0.0, 33.566]], "sites_fractional": [["In", 0.0147, 0.0132, 0.446], ["In", 0.2893, 0.303, 0.4319], ["In", 0.9696, 0.5082, 0.4603], ["In", 0.1874, 0.698, 0.4496], ["In", 0.5481, 0.0333, 0.4416], ["In", 0.7277, 0.2605, 0.4545], ["In", 0.5085, 0.513, 0.4213], ["In", 0.7202, 0.7502, 0.425], ["P", 0.1171, 0.3942, 0.3998], ["P", 0.3852, 0.1303, 0.4013], ["P", 0.124, 0.8706, 0.4004], ["P", 0.3588, 0.6403, 0.3959], ["P", 0.6361, 0.3645, 0.3928], ["P", 0.88, 0.141, 0.4032], ["P", 0.6225, 0.8972, 0.3862], ["P", 0.8839, 0.6269, 0.3975], ["In", 0.005, 0.2559, 0.3548], ["In", 0.2513, 0.9986, 0.3553], ["In", 0.0026, 0.7539, 0.3523], ["In", 0.2474, 0.5032, 0.3517], ["In", 0.502, 0.2489, 0.3508], ["In", 0.769, 0.0166, 0.3518], ["In", 0.4955, 0.7537, 0.3506], ["In", 0.759, 0.5024, 0.3524], ["P", 0.125, 0.125, 0.3079], ["P", 0.375, 0.375, 0.3079], ["P", 0.125, 0.625, 0.3079], ["P", 0.375, 0.875, 0.3079], ["P", 0.625, 0.125, 0.3079], ["P", 0.875, 0.375, 0.3079], ["P", 0.625, 0.625, 0.3079], ["P", 0.875, 0.875, 0.3079], ["In", 0.0, 0.0, 0.2639], ["In", 0.25, 0.25, 0.2639], ["In", 0.0, 0.5, 0.2639], ["In", 0.25, 0.75, 0.2639], ["In", 0.5, 0.0, 0.2639], ["In", 0.75, 0.25, 0.2639], ["In", 0.5, 0.5, 0.2639], ["In", 0.75, 0.75, 0.2639], ["P", 0.125, 0.375, 0.2199], ["P", 0.375, 0.125, 0.2199], ["P", 0.125, 0.875, 0.2199], ["P", 0.375, 0.625, 0.2199], ["P", 0.625, 0.375, 0.2199], ["P", 0.875, 0.125, 0.2199], ["P", 0.625, 0.875, 0.2199], ["P", 0.875, 0.625, 0.2199], ["In", 0.0, 0.25, 0.1759], ["In", 0.25, 0.0, 0.1759], ["In", 0.0, 0.75, 0.1759], ["In", 0.25, 0.5, 0.1759], ["In", 0.5, 0.25, 0.1759], ["In", 0.75, 0.0, 0.1759], ["In", 0.5, 0.75, 0.1759], ["In", 0.75, 0.5, 0.1759], ["P", 0.125, 0.125, 0.1319], ["P", 0.375, 0.375, 0.1319], ["P", 0.125, 0.625, 0.1319], ["P", 0.375, 0.875, 0.1319], ["P", 0.625, 0.125, 0.1319], ["P", 0.875, 0.375, 0.1319], ["P", 0.625, 0.625, 0.1319], ["P", 0.875, 0.875, 0.1319], ["In", 0.0081, 0.998, 0.0869], ["In", 0.2522, 0.2471, 0.0872], ["In", 0.0032, 0.4992, 0.0881], ["In", 0.2485, 0.7553, 0.0858], ["In", 0.5025, 0.9926, 0.087], ["In", 0.7618, 0.241, 0.0894], ["In", 0.5043, 0.4958, 0.0914], ["In", 0.7484, 0.7517, 0.0876], ["P", 0.1223, 0.3717, 0.043], ["P", 0.387, 0.1284, 0.0455], ["P", 0.1474, 0.894, 0.0365], ["P", 0.387, 0.6223, 0.0464], ["P", 0.6473, 0.385, 0.0521], ["P", 0.8875, 0.1235, 0.0426], ["P", 0.6226, 0.8659, 0.0397], ["P", 0.8829, 0.6293, 0.0431], ["In", 0.0033, 0.2535, 0.9935], ["In", 0.2934, 0.0401, 0.984], ["In", 0.9753, 0.7974, 0.0097], ["In", 0.2763, 0.479, 0.0082], ["In", 0.5286, 0.2598, 0.01], ["In", 0.7376, 0.0206, 0.0018], ["In", 0.5481, 0.6836, 0.0008], ["In", 0.7749, 0.4846, 0.001], ["O", 0.7076, 0.589, 0.795], ["Al", 0.9834, 0.684, 0.6269], ["O", 0.4515, 0.4873, 0.9171], ["O", 0.2995, 0.5607, 0.7473], ["Al", 0.3775, 0.0663, 0.5588], ["O", 0.1577, 0.1444, 0.9664], ["O", 0.3798, 0.6599, 0.6718], ["Al", 0.7138, 0.2857, 0.9477], ["O", 0.9892, 0.8702, 0.7146], ["Al", 0.3992, 0.6403, 0.7229], ["Al", 0.001, 0.0663, 0.5335], ["O", 0.2164, 0.4071, 0.5613], ["Al", 0.5314, 0.102, 0.9336], ["Al", 0.5983, 0.3741, 0.5883], ["O", 0.1985, 0.9808, 0.8241], ["Al", 0.6824, 0.086, 0.6698], ["Al", 0.8976, 0.759, 0.4935], ["O", 0.4447, 0.722, 0.9485], ["Al", 0.2974, 0.1431, 0.7246], ["Al", 0.237, 0.4653, 0.5111], ["O", 0.6456, 0.228, 0.692], ["O", 0.8858, 0.7672, 0.7975], ["Al", 0.6698, 0.2005, 0.8126], ["Al", 0.7418, 0.0451, 0.8674], ["O", 0.6557, 0.8322, 0.7704], ["Al", 0.3306, 0.9872, 0.8036], ["O", 0.5564, 0.3497, 0.6394], ["O", 0.7272, 0.9887, 0.7053], ["N", 0.3206, 0.0102, 0.6064], ["O", 0.5397, 0.4693, 0.8172], ["O", 0.082, 0.7318, 0.8946], ["Al", 0.7195, 0.5357, 0.4872], ["O", 0.2168, 0.3218, 0.4892], ["O", 0.9664, 0.0371, 0.6759], ["O", 0.53, 0.3345, 0.7621], ["O", 0.0931, 0.2076, 0.8199], ["Al", 0.6051, 0.8208, 0.5685], ["O", 0.0223, 0.4197, 0.6033], ["O", 0.5443, 0.0865, 0.6448], ["O", 0.7905, 0.3437, 0.6445], ["Al", 0.2389, 0.1262, 0.6334], ["O", 0.2489, 0.52, 0.6273], ["O", 0.4306, 0.8752, 0.811], ["N", 0.7374, 0.3877, 0.9027], ["Al", 0.9651, 0.9732, 0.6271], ["Al", 0.419, 0.7674, 0.8488], ["O", 0.8296, 0.9653, 0.8953], ["Al", 0.1412, 0.5032, 0.5947], ["Al", 0.6727, 0.5967, 0.7095], ["O", 0.8574, 0.8889, 0.977], ["Al", 0.0739, 0.7224, 0.538], ["Al", 0.4375, 0.7227, 0.6265], ["O", 0.5026, 0.7582, 0.5345], ["Al", 0.5291, 0.9757, 0.8498], ["Al", 0.6477, 0.4435, 0.7757], ["O", 0.7813, 0.6827, 0.7226], ["O", 0.3832, 0.352, 0.9885], ["Al", 0.0336, 0.275, 0.5867], ["Al", 0.4861, 0.6092, 0.5446], ["Al", 0.197, 0.2992, 0.7976], ["O", 0.3271, 0.6818, 0.8784], ["Al", 0.7056, 0.9833, 0.7696], ["Al", 0.7879, 0.3393, 0.8542], ["Al", 0.4249, 0.8469, 0.5007], ["O", 0.2396, 0.2441, 0.7536], ["Al", 0.8791, 0.974, 0.7167], ["O", 0.4132, 0.4077, 0.4605], ["O", 0.8379, 0.7199, 0.9126], ["O", 0.3488, 0.9609, 0.5239], ["Al", 0.1039, 0.9643, 0.6877], ["Al", 0.1472, 0.4547, 0.9239], ["O", 0.5457, 0.6376, 0.736], ["O", 0.8059, 0.4142, 0.474], ["N", 0.1263, 0.5712, 0.4945], ["Al", 0.1804, 0.6578, 0.8674], ["O", 0.1933, 0.857, 0.7112], ["O", 0.0754, 0.6376, 0.5822], ["Al", 0.2352, 0.6504, 0.6494], ["O", 0.1627, 0.6741, 0.8158], ["N", 0.675, 0.0993, 0.4844], ["O", 0.7153, 0.7349, 0.5888], ["O", 0.8861, 0.2852, 0.5826], ["Al", 0.4528, 0.9699, 0.6347], ["Al", 0.779, 0.2219, 0.6087], ["O", 0.518, 0.8506, 0.6105], ["N", 0.648, 0.1493, 0.9684], ["O", 0.8496, 0.0067, 0.7661], ["O", 0.0629, 0.6528, 0.7537], ["O", 0.0503, 0.2111, 0.539], ["O", 0.0443, 0.1329, 0.8872], ["Al", 0.1504, 0.0932, 0.8512], ["O", 0.3359, 0.0156, 0.7516], ["N", 0.4404, 0.9872, 0.9534], ["O", 0.8688, 0.583, 0.621], ["O", 0.2939, 0.7589, 0.6146], ["O", 0.5183, 0.0859, 0.5534], ["O", 0.7154, 0.4708, 0.5862], ["O", 0.9839, 0.5279, 0.9247], ["O", 0.8431, 0.6213, 0.4921], ["O", 0.4187, 0.9078, 0.6786], ["Al", 0.468, 0.3436, 0.8099], ["Al", 0.8668, 0.4303, 0.6079], ["O", 0.9666, 0.5951, 0.8422], ["Al", 0.7698, 0.721, 0.7719], ["Al", 0.486, 0.4097, 0.5082], ["Al", 0.0075, 0.6944, 0.8028], ["O", 0.1235, 0.1953, 0.6148], ["Al", 0.1794, 0.5726, 0.7745], ["O", 0.5405, 0.2405, 0.838], ["Al", 0.8324, 0.836, 0.5772], ["Al", 0.3919, 0.1958, 0.8631], ["O", 0.4898, 0.8565, 0.8812], ["N", 0.1326, 0.047, 0.4978], ["O", 0.7204, 0.9098, 0.5484], ["Al", 0.4819, 0.2239, 0.6548], ["Al", 0.608, 0.1771, 0.5296], ["Al", 0.7599, 0.9732, 0.4998], ["N", 0.6611, 0.5832, 0.9643], ["O", 0.4636, 0.368, 0.5626], ["Al", 0.1821, 0.195, 0.5149], ["O", 0.5821, 0.3575, 0.9561], ["O", 0.5824, 0.2974, 0.4993], ["Al", 0.5569, 0.214, 0.7341], ["O", 0.3318, 0.304, 0.8266], ["O", 0.6015, 0.0494, 0.8909], ["O", 0.9471, 0.0062, 0.5769], ["O", 0.1293, 0.4403, 0.7979], ["O", 0.5103, 0.6225, 0.5961], ["O", 0.5917, 0.5224, 0.5187], ["O", 0.1132, 0.9347, 0.6343], ["O", 0.2544, 0.1522, 0.8823], ["N", 0.9426, 0.3607, 0.8622], ["N", 0.0915, 0.6819, 0.6649], ["O", 0.6319, 0.6004, 0.8851], ["O", 0.6626, 0.9922, 0.8244], ["O", 0.2148, 0.0831, 0.6851], ["Al", 0.7151, 0.6008, 0.6135], ["Al", 0.9618, 0.6492, 0.8945], ["Al", 0.5005, 0.8579, 0.9334], ["O", 0.1598, 0.8454, 0.5539], ["O", 0.5093, 0.6895, 0.8188], ["O", 0.6294, 0.1248, 0.7676], ["O", 0.0463, 0.7824, 0.4858], ["Al", 0.0419, 0.4637, 0.8423], ["O", 0.393, 0.7781, 0.7455], ["Al", 0.2105, 0.9148, 0.5097], ["Al", 0.9619, 0.2081, 0.8513], ["Al", 0.1592, 0.215, 0.9193], ["N", 0.7987, 0.1781, 0.8475], ["O", 0.6842, 0.4489, 0.7238], ["Al", 0.807, 0.8636, 0.9287], ["Al", 0.6094, 0.4757, 0.923], ["O", 0.416, 0.0675, 0.8368], ["O", 0.2423, 0.5557, 0.9497], ["O", 0.6411, 0.6065, 0.4491], ["O", 0.2879, 0.8039, 0.4842], ["Al", 0.9101, 0.3952, 0.9198], ["Al", 0.3354, 0.8919, 0.7191], ["Al", 0.6068, 0.5893, 0.834], ["O", 0.2545, 0.3431, 0.9219], ["O", 0.3737, 0.5322, 0.5214], ["Al", 0.3294, 0.3157, 0.5804], ["O", 0.4488, 0.2199, 0.9133], ["O", 0.6614, 0.5524, 0.6597], ["O", 0.7799, 0.0926, 0.6314], ["Al", 0.6739, 0.3857, 0.6742], ["Al", 0.3671, 0.6109, 0.925], ["O", 0.3515, 0.2388, 0.6267], ["O", 0.5323, 0.886, 0.4709], ["O", 0.9118, 0.826, 0.6222], ["O", 0.6664, 0.245, 0.5742], ["Al", 0.5214, 0.7659, 0.7725], ["Al", 0.0741, 0.749, 0.7124], ["Al", 0.6961, 0.679, 0.9234], ["N", 0.8504, 0.3411, 0.9703], ["O", 0.2995, 0.193, 0.5484], ["Al", 0.2217, 0.8846, 0.602], ["O", 0.727, 0.3453, 0.8049], ["O", 0.4306, 0.1931, 0.7049], ["O", 0.9005, 0.0265, 0.4982], ["O", 0.9257, 0.7711, 0.5446], ["O", 0.7954, 0.8471, 0.4722], ["Al", 0.4012, 0.3501, 0.9362], ["O", 0.1569, 0.5075, 0.8743], ["O", 0.0537, 0.3287, 0.9343], ["O", 0.6551, 0.8213, 0.9352]]}, "structure_after_r2scan": {"lattice_angstrom": [[11.81, 0.0, 0.0], [0.0, 11.81, 0.0], [0.0, 0.0, 33.566]], "sites_fractional": [["In", 0.0026, 0.0079, 0.4458], ["In", 0.2774, 0.2951, 0.4313], ["In", 0.9557, 0.4994, 0.4599], ["In", 0.1696, 0.6876, 0.4495], ["In", 0.5365, 0.0237, 0.4412], ["In", 0.7145, 0.2505, 0.4553], ["In", 0.4978, 0.5055, 0.4212], ["In", 0.7102, 0.742, 0.4243], ["P", 0.1108, 0.3916, 0.3986], ["P", 0.376, 0.1241, 0.401], ["P", 0.1154, 0.8647, 0.4013], ["P", 0.3522, 0.6384, 0.3967], ["P", 0.6287, 0.3588, 0.3933], ["P", 0.8743, 0.1394, 0.4036], ["P", 0.6189, 0.8941, 0.3856], ["P", 0.8772, 0.6228, 0.3977], ["In", 0.001, 0.2518, 0.3542], ["In", 0.2448, 0.9917, 0.3554], ["In", 0.9976, 0.7488, 0.3522], ["In", 0.2451, 0.5005, 0.3516], ["In", 0.4957, 0.2431, 0.351], ["In", 0.7667, 0.0138, 0.3519], ["In", 0.491, 0.7494, 0.3511], ["In", 0.7533, 0.4962, 0.3529], ["P", 0.125, 0.125, 0.3079], ["P", 0.375, 0.375, 0.3079], ["P", 0.125, 0.625, 0.3079], ["P", 0.375, 0.875, 0.3079], ["P", 0.625, 0.125, 0.3079], ["P", 0.875, 0.375, 0.3079], ["P", 0.625, 0.625, 0.3079], ["P", 0.875, 0.875, 0.3079], ["In", 0.0, 0.0, 0.2639], ["In", 0.25, 0.25, 0.2639], ["In", 0.0, 0.5, 0.2639], ["In", 0.25, 0.75, 0.2639], ["In", 0.5, 0.0, 0.2639], ["In", 0.75, 0.25, 0.2639], ["In", 0.5, 0.5, 0.2639], ["In", 0.75, 0.75, 0.2639], ["P", 0.125, 0.375, 0.2199], ["P", 0.375, 0.125, 0.2199], ["P", 0.125, 0.875, 0.2199], ["P", 0.375, 0.625, 0.2199], ["P", 0.625, 0.375, 0.2199], ["P", 0.875, 0.125, 0.2199], ["P", 0.625, 0.875, 0.2199], ["P", 0.875, 0.625, 0.2199], ["In", 0.0, 0.25, 0.1759], ["In", 0.25, 0.0, 0.1759], ["In", 0.0, 0.75, 0.1759], ["In", 0.25, 0.5, 0.1759], ["In", 0.5, 0.25, 0.1759], ["In", 0.75, 0.0, 0.1759], ["In", 0.5, 0.75, 0.1759], ["In", 0.75, 0.5, 0.1759], ["P", 0.125, 0.125, 0.1319], ["P", 0.375, 0.375, 0.1319], ["P", 0.125, 0.625, 0.1319], ["P", 0.375, 0.875, 0.1319], ["P", 0.625, 0.125, 0.1319], ["P", 0.875, 0.375, 0.1319], ["P", 0.625, 0.625, 0.1319], ["P", 0.875, 0.875, 0.1319], ["In", 0.0077, 0.9975, 0.0864], ["In", 0.2509, 0.2478, 0.087], ["In", 0.0015, 0.5006, 0.0878], ["In", 0.2482, 0.7549, 0.0856], ["In", 0.5016, 0.9923, 0.0867], ["In", 0.7606, 0.2418, 0.0892], ["In", 0.5032, 0.4963, 0.0908], ["In", 0.7479, 0.7519, 0.0873], ["P", 0.1179, 0.3702, 0.0427], ["P", 0.3838, 0.1269, 0.045], ["P", 0.146, 0.8935, 0.0358], ["P", 0.3843, 0.6212, 0.0454], ["P", 0.6459, 0.3846, 0.0512], ["P", 0.8834, 0.1216, 0.0421], ["P", 0.6208, 0.8647, 0.0391], ["P", 0.8806, 0.6295, 0.0421], ["In", 0.9974, 0.2523, 0.9931], ["In", 0.2873, 0.0365, 0.9843], ["In", 0.9719, 0.7992, 0.0088], ["In", 0.2724, 0.4766, 0.0078], ["In", 0.525, 0.2587, 0.0096], ["In", 0.7325, 0.0205, 0.001], ["In", 0.5453, 0.6839, 0.9999], ["In", 0.7723, 0.4844, 0.9995], ["O", 0.6949, 0.5831, 0.7934], ["Al", 0.9635, 0.6728, 0.6268], ["O", 0.4447, 0.486, 0.9167], ["O", 0.2849, 0.5508, 0.7466], ["Al", 0.3592, 0.0554, 0.5589], ["O", 0.1524, 0.1433, 0.9668], ["O", 0.3605, 0.6498, 0.6712], ["Al", 0.7065, 0.2839, 0.9467], ["O", 0.9689, 0.8597, 0.7137], ["Al", 0.3833, 0.6324, 0.7223], ["Al", 0.9832, 0.0566, 0.5333], ["O", 0.1976, 0.3962, 0.5606], ["Al", 0.5245, 0.0991, 0.9332], ["Al", 0.5781, 0.363, 0.5883], ["O", 0.1861, 0.974, 0.8259], ["Al", 0.6612, 0.0775, 0.6703], ["Al", 0.8803, 0.7487, 0.4941], ["O", 0.4391, 0.7195, 0.9479], ["Al", 0.2787, 0.134, 0.7247], ["Al", 0.2188, 0.4533, 0.5103], ["O", 0.6264, 0.22, 0.6918], ["O", 0.8722, 0.7592, 0.7958], ["Al", 0.6586, 0.1947, 0.8124], ["Al", 0.7325, 0.0401, 0.8663], ["O", 0.6407, 0.8264, 0.7698], ["Al", 0.3167, 0.9805, 0.8044], ["O", 0.5363, 0.3404, 0.6394], ["O", 0.7072, 0.9808, 0.706], ["N", 0.3018, 0.9999, 0.6067], ["O", 0.5291, 0.4638, 0.8174], ["O", 0.0745, 0.7273, 0.8936], ["Al", 0.7052, 0.5258, 0.487], ["O", 0.2028, 0.3096, 0.4884], ["O", 0.9474, 0.0274, 0.6753], ["O", 0.5148, 0.3304, 0.7616], ["O", 0.0817, 0.2003, 0.8205], ["Al", 0.5846, 0.8115, 0.5683], ["O", 0.0017, 0.4078, 0.6022], ["O", 0.5232, 0.077, 0.6453], ["O", 0.7709, 0.3342, 0.644], ["Al", 0.2192, 0.1162, 0.6335], ["O", 0.2274, 0.5079, 0.6272], ["O", 0.4189, 0.8701, 0.8103], ["N", 0.7298, 0.386, 0.9023], ["Al", 0.9475, 0.9623, 0.6267], ["Al", 0.4105, 0.7632, 0.8483], ["O", 0.8214, 0.96, 0.8935], ["Al", 0.121, 0.4913, 0.5941], ["Al", 0.6562, 0.5898, 0.7082], ["O", 0.8528, 0.8898, 0.9759], ["Al", 0.0543, 0.7164, 0.5392], ["Al", 0.4171, 0.7091, 0.6253], ["O", 0.4843, 0.7492, 0.5336], ["Al", 0.5194, 0.9719, 0.8492], ["Al", 0.6354, 0.4372, 0.7751], ["O", 0.7647, 0.6768, 0.7208], ["O", 0.3776, 0.3489, 0.9882], ["Al", 0.0128, 0.2625, 0.5865], ["Al", 0.4669, 0.5996, 0.5429], ["Al", 0.1836, 0.2927, 0.7975], ["O", 0.3181, 0.6785, 0.8779], ["Al", 0.6904, 0.9783, 0.7681], ["Al", 0.7782, 0.3355, 0.8536], ["Al", 0.4048, 0.8378, 0.5002], ["O", 0.2225, 0.236, 0.7535], ["Al", 0.8611, 0.9655, 0.7158], ["O", 0.4028, 0.3968, 0.4591], ["O", 0.8314, 0.7178, 0.9123], ["O", 0.3295, 0.9505, 0.524], ["Al", 0.0846, 0.9545, 0.6878], ["Al", 0.1422, 0.452, 0.9236], ["O", 0.53, 0.6326, 0.7347], ["O", 0.7925, 0.4047, 0.4742], ["N", 0.1099, 0.5576, 0.4929], ["Al", 0.1723, 0.6535, 0.8663], ["O", 0.1736, 0.8472, 0.7115], ["O", 0.0563, 0.6266, 0.5819], ["Al", 0.2152, 0.6384, 0.6491], ["O", 0.1501, 0.6679, 0.8148], ["N", 0.6597, 0.0895, 0.4846], ["O", 0.6943, 0.725, 0.5887], ["O", 0.8653, 0.2722, 0.582], ["Al", 0.4331, 0.959, 0.6354], ["Al", 0.7588, 0.2108, 0.609], ["O", 0.4965, 0.8388, 0.6105], ["N", 0.642, 0.1474, 0.9675], ["O", 0.8351, 1.0, 0.765], ["O", 0.0473, 0.6427, 0.7534], ["O", 0.0322, 0.2017, 0.5384], ["O", 0.0341, 0.1302, 0.8883], ["Al", 0.1391, 0.0877, 0.8526], ["O", 0.3164, 0.0069, 0.7522], ["N", 0.4337, 0.9843, 0.9529], ["O", 0.8493, 0.5721, 0.6198], ["O", 0.2736, 0.7465, 0.614], ["O", 0.4995, 0.0741, 0.5523], ["O", 0.6954, 0.4597, 0.5853], ["O", 0.9751, 0.5248, 0.9244], ["O", 0.8282, 0.6108, 0.4923], ["O", 0.3982, 0.9005, 0.6796], ["Al", 0.4555, 0.3396, 0.8097], ["Al", 0.8467, 0.4192, 0.6068], ["O", 0.9551, 0.5904, 0.8423], ["Al", 0.7553, 0.7152, 0.7701], ["Al", 0.47, 0.3992, 0.5076], ["Al", 0.9938, 0.6868, 0.8022], ["O", 0.1029, 0.183, 0.6146], ["Al", 0.1655, 0.5648, 0.774], ["O", 0.5281, 0.2353, 0.8373], ["Al", 0.811, 0.8253, 0.5776], ["Al", 0.3821, 0.191, 0.8629], ["O", 0.4839, 0.8514, 0.8802], ["N", 0.1156, 0.0373, 0.4979], ["O", 0.7011, 0.9001, 0.5485], ["Al", 0.4614, 0.2149, 0.6551], ["Al", 0.5901, 0.1663, 0.5294], ["Al", 0.744, 0.9639, 0.5002], ["N", 0.6552, 0.5805, 0.9633], ["O", 0.4449, 0.3564, 0.562], ["Al", 0.1647, 0.1847, 0.5147], ["O", 0.5736, 0.3544, 0.9548], ["O", 0.5676, 0.288, 0.4995], ["Al", 0.5388, 0.2083, 0.7342], ["O", 0.3196, 0.298, 0.826], ["O", 0.5929, 0.0446, 0.8903], ["O", 0.9278, 0.998, 0.5768], ["O", 0.1168, 0.4335, 0.798], ["O", 0.4885, 0.6104, 0.5945], ["O", 0.5737, 0.5147, 0.5169], ["O", 0.095, 0.9243, 0.6344], ["O", 0.2448, 0.1489, 0.8825], ["N", 0.9331, 0.3555, 0.8623], ["N", 0.0715, 0.67, 0.6648], ["O", 0.6251, 0.5989, 0.884], ["O", 0.6514, 0.9898, 0.8233], ["O", 0.1953, 0.0742, 0.6853], ["Al", 0.696, 0.59, 0.6125], ["Al", 0.954, 0.6458, 0.8944], ["Al", 0.4945, 0.8554, 0.9326], ["O", 0.1398, 0.8382, 0.5547], ["O", 0.4969, 0.6829, 0.8179], ["O", 0.6146, 0.1205, 0.7672], ["O", 0.0293, 0.7712, 0.4871], ["Al", 0.0315, 0.4591, 0.8425], ["O", 0.3751, 0.7689, 0.7458], ["Al", 0.1913, 0.904, 0.51], ["Al", 0.9511, 0.2031, 0.8519], ["Al", 0.1533, 0.2137, 0.9198], ["N", 0.7889, 0.1741, 0.8471], ["O", 0.6693, 0.4424, 0.723], ["Al", 0.8008, 0.8612, 0.9281], ["Al", 0.6024, 0.4737, 0.9224], ["O", 0.4039, 0.0615, 0.8369], ["O", 0.2358, 0.5539, 0.9494], ["O", 0.6325, 0.5972, 0.4477], ["O", 0.2677, 0.7906, 0.4857], ["Al", 0.9026, 0.3916, 0.9191], ["Al", 0.3152, 0.8828, 0.72], ["Al", 0.5967, 0.5848, 0.8331], ["O", 0.25, 0.3412, 0.9215], ["O", 0.356, 0.5196, 0.5201], ["Al", 0.3106, 0.3052, 0.5801], ["O", 0.4407, 0.2157, 0.9128], ["O", 0.6418, 0.5435, 0.6588], ["O", 0.7582, 0.0825, 0.632], ["Al", 0.655, 0.3773, 0.6738], ["Al", 0.36, 0.6092, 0.9247], ["O", 0.3314, 0.2292, 0.6267], ["O", 0.5086, 0.8763, 0.4688], ["O", 0.8917, 0.816, 0.6222], ["O", 0.6455, 0.2333, 0.5748], ["Al", 0.5062, 0.76, 0.7716], ["Al", 0.0545, 0.7392, 0.712], ["Al", 0.6893, 0.6767, 0.9224], ["N", 0.8438, 0.3372, 0.9694], ["O", 0.2809, 0.1821, 0.5487], ["Al", 0.2036, 0.8741, 0.6025], ["O", 0.7153, 0.3396, 0.8043], ["O", 0.4122, 0.1852, 0.7055], ["O", 0.8846, 0.0161, 0.4974], ["O", 0.9055, 0.761, 0.5454], ["O", 0.7776, 0.8366, 0.473], ["Al", 0.3972, 0.3474, 0.9359], ["O", 0.1478, 0.504, 0.8738], ["O", 0.049, 0.3277, 0.934], ["O", 0.6491, 0.8189, 0.935]]}, "definitions": "The barrier for holes is the channel's valence edge less the insulator's, and that for electrons is the insulator's conduction edge less the channel's. By our own rule, the glass's valence edge passes over one filled level for every 20 anions, which in oxides usually puts it 0.2 to 0.7 eV under the highest, and with nitrogen can put it further. Its conduction edge passes over up to as many empty levels that are spread over fewer than ten atoms.", "run_times": ["r²SCAN and HSE06 on the channel's crystal in our DFT code (8 atoms): 28 s on 16 vCPUs (AMD EPYC).", "melt, quench and vibrations of the glass with PET-MAD, 6 runs (124 atoms): 1,336 to 3,092 s each on 4 vCPUs (AMD EPYC, Intel Xeon).", "r²SCAN relaxation of the glass in our DFT code, 6 runs (124 atoms): 96 to 401 s each on 16 vCPUs (AMD EPYC, Intel Xeon).", "levels of the glass in our DFT code, once with HSE06 and twice with dielectric-dependent PBE0, 6 runs (124 atoms): 102 to 258 s each on 16 vCPUs (AMD EPYC, Intel Xeon).", "melt and quench of the insulator on the channel with PET-MAD, 10 runs (274 atoms): 661 to 2,540 s each on 16 vCPUs (AMD EPYC, Intel Xeon).", "r²SCAN relaxation of the stack in our DFT code, 10 runs (274 atoms): 123 to 276 s each on 16 vCPUs (AMD EPYC, Intel Xeon)."]}